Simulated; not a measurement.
{"formula": "TlRhF4", "space_group": "C2/c", "property": "orbital make-up of the electronic states", "method": {"name": "r²SCAN, with Löwdin's projections of the states", "program": "our DFT code", "known_error": "In our tests on 61 crystals, our DFT code and VASP agreed within 0.05 eV on a centre and 1 point on a share nine times in ten, but another choice of orbitals often changes a share by 10 to 60% of itself, and typically moves a centre by 0.1 eV, or by 0.3 for an early metal's d and 0.7 for a metal's p."}, "notes": ["Our DFT code projects the states on free atoms' orbitals, made orthogonal by Löwdin's method, and our own script averages over energy, so counts and shares are approximate.", "A shell's centre is the mean energy of the middle 80% of its filled states, over all its element's atoms, and its marks are the means around their 10% and 90% points. Its count includes its share of the bonds, so a formally empty shell has one too.", "What a shell has below the lowest energy that is counted, as in the 2s bands of N, O and F, is left out, so its count can be short.", "Energies are from the valence-band top, and states are counted down to −12 eV, or −17 for Tl 6s. A shell may have gaps between its marks, so its centre is a mean and needn't be a level. Weight in a distant band can pull a mark far out, and the centre too.", "The shares of the highest filled and the lowest empty state are means over any states that are degenerate with them. Those within 0.3 eV can differ, since a flatter band nearby can outweigh that state.", "The rest of the states lies in shells that aren't named, such as most elements' outer s, or in no orbital, as between the atoms. Most metals' empty p shells aren't projected on, so their neighbours' counts and shares take in part of that weight.", "These states are calculated without spin–orbit coupling, which would split Tl 6p.", "The remaining notes are on the crystal's structure and ground state.", "In our tests on compounds of Rh, Ir, Pd, Pt or Au with oxygen or a halogen, the gap in r²SCAN was typically 30 to 50% narrower than HSE06's, which may itself be too wide."], "values": {"filled_shells": {"Tl 6s": {"electrons_per_atom": 1.8, "centre_eV": -2.85, "lower_mark_eV": -6.0, "upper_mark_eV": -1.1}, "Tl 6p": {"electrons_per_atom": 0.5, "centre_eV": -4.0, "lower_mark_eV": -6.3, "upper_mark_eV": -1.1}, "Rh 4d": {"electrons_per_atom": 7.1, "centre_eV": -2.18, "lower_mark_eV": -6.7, "upper_mark_eV": -0.3}, "F 2p": {"electrons_per_atom": 5.5, "centre_eV": -4.62, "lower_mark_eV": -6.7, "upper_mark_eV": -2.3}}, "shares_within_0.3_eV_of_the_valence_band_top_percent": {"Rh 4d": 65, "F 2p": 29, "Tl 6s": 4, "Tl 6p": 1, "the rest": 1}, "shares_within_0.3_eV_of_the_conduction_band_bottom_percent": {"Rh 4d": 73, "F 2p": 20, "Tl 6p": 1, "the rest": 6}, "shares_of_the_highest_filled_state_percent": {"Rh 4d": 59, "F 2p": 32, "Tl 6s": 7, "the rest": 2}, "shares_of_the_lowest_empty_state_percent": {"Rh 4d": 74, "F 2p": 19, "Tl 6p": 1, "the rest": 6}}, "structure": {"cell": {"a": 14.154, "b": 5.191, "c": 5.206, "beta": 111.45}, "sites": [["Tl", "4e", 0, 0.2325, 0.25], ["Rh", "4c", 0.25, 0.25, 0], ["F", "8f", 0.1062, 0.3468, 0.8919], ["F", "8f", 0.2095, 0.0772, 0.6339]], "relaxed_in": "r²SCAN", "starting_structure": "a calculated one from the Open Quantum Materials Database"}, "ground_state": {"method": "r²SCAN", "program": "our DFT code", "energy_above_hull_meV_per_atom": 0, "magnetic_order": "none"}, "run_times": {"this_property": ["Our DFT code, r²SCAN single point with density of states (12 atoms, 5×5×5 k-mesh, 12×12×12 k-mesh for the density of states): 56 s on 16 vCPUs (Intel Xeon)."]}}